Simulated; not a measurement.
{"step": "CH3CHCH2* → CH3CHCH* + H*", "face": "Mo(321)", "about": "Part of a network of reactions for the thermal atomic layer deposition of Mo on itself. The slab was cut from the crystal at rev-vdW-DF2's lattice (a = 3.149 Å), and is 8.2 Å thick, with its lowest 45% of atoms held. It has narrow (110) terraces, between close-packed steps. In rev-vdW-DF2's tests of this slab with Cl, CO and an adatom, a finer k-mesh than the energies' moved an energy of adsorption by up to 0.02 eV (0.9%), a wider cell (where the site was the same) by 0.010 eV (0.5%), and more held layers by 0.007 eV (0.4%), where the percentages are of those energies' mean size.", "method": "Plane-wave PAW DFT in our DFT code. rev-vdW-DF2 made the structures and vibrations, from starts that learned potentials proposed, and r²SCAN+rVV10, optB88-vdW and RPBE are single points on those structures. optB88-vdW is close kin to rev-vdW-DF2, so their agreement shows little, and RPBE has no dispersion, so it binds large fragments too weakly. A star marks what is adsorbed. Each fragment is alone in its cell on a clean face, where a film that grows is crowded and rough. Energies are electronic, with no zero-point energy unless they say so. The slab is Mo66, with its lowest 30 atoms held, in a cell of 1.11 nm² by 25 Å, with a dipole correction. Its k-mesh is 2×2 shifted for structures and 3×3 for energies, which are extrapolated from a Gaussian smearing of 0.2 eV. Each energy had a search for lower electronic states. rev-vdW-DF2's also tested for a magnet, and the other methods have spin only where it found one. Wavenumbers are with the slab held still, so by the reduced mass the stretch of a bond to one of its atoms is too low, by up to about half where that atom is much the lighter. Reactants and products are each at their lowest found, and apart, from runs that aren't among those timed here. Free molecules and solids were relaxed in rev-vdW-DF2 too, in cells and meshes of their own, and each method has one cutoff for them and the slab. Atoms count as bonded within 1.22 times the sum of their covalent radii plus 0.1 Å, and hollows of different stacking aren't told apart.", "search": "The learned potential PET-MAD began 18 scans and 40 guesses with the bonds half made, and refined the lowest, which it also tried at 24 other places. Another learned potential climbed from 32 copies of the lowest tops. DFT tried 4 of the lowest paths, and a lower one may exist. Moves between sites and conformers are taken to be faster than the step. One calculator jumped between all these structures, which is the likely cause of any warning on its trajectory's energy.", "known_errors": ["Against 15 barriers of small molecules on Ru, Rh, Ir and NiAl, derived from measurements (three are those of functionals that match molecular beams, one of them RPBE), the mean absolute error was 0.41 eV (46% of the mean size) in rev-vdW-DF2, 0.50 (55%) in r²SCAN+rVV10, 0.35 (39%) in optB88-vdW and 0.16 (18%) in RPBE. On average rev-vdW-DF2 put the 7 from the gas 0.56 eV (77%) too low, the 5 splittings on the surface 0.29 eV (31%) too low and the 3 recombinations 0.28 eV (22%) too high. In rev-vdW-DF2, 29 differences between them of over 0.2 eV (0.87 on average) were 58% off, and 86% had the right sign. So rev-vdW-DF2 missed our pass mark (0.2 eV and 25%, with differences under 50% off and 85% right in sign). RPBE met it. Trends between faces are barely tested. No measured case had a halogen, a precursor or a large ligand, or was on Mo or a silicide.", "A random 162 steps were searched again on PET-MAD alone, about three times as hard and from another seed. In rev-vdW-DF2 its top was over 0.1 eV lower (about 14% of a typical barrier) in 24, and that much higher in 11. Only 10 of the lower ones were converged saddles that lead to the products, and those were at most 0.5 eV lower.", "As a test of the program alone, VASP made r²SCAN+rVV10 single points on the same structures for 1099 steps of smaller fragments without spin. Its barriers differed from our DFT code's by a mean 0.004 eV (0.6% of their mean size), and by at most 0.03."], "outcome": "The top is a saddle that was converged on DFT's forces, with a negative curvature along its mode. DFT relaxations from its two sides gave the structures before and after it. Those could stop at 0.05 eV/Å, so either may be a shelf and no true minimum.", "top_above_the_reactants_eV": {"rev-vdW-DF2": 0.69, "r²SCAN+rVV10": 0.74, "optB88-vdW": 0.75, "RPBE": 0.76, "range": "0.07 eV, 10% of their mean size (0.06 eV without RPBE)"}, "top_above_the_free_molecule_eV": {"rev-vdW-DF2": -1.08, "r²SCAN+rVV10": -1.31, "optB88-vdW": -0.92, "RPBE": -0.09, "range": "1.22 eV, 144% of their mean size (0.39 eV without RPBE)", "signs": "agree"}, "reaction_energy_eV": {"rev-vdW-DF2": -0.47, "r²SCAN+rVV10": -0.58, "optB88-vdW": -0.37, "RPBE": -0.15, "range": "0.43 eV, 110% of their mean size (0.21 eV without RPBE)", "signs": "agree"}, "rates": {"about": "By transition-state theory, at kT/h over the highest in free energy of the top and the two sides, with no tunnelling, diffusion or count of equivalent paths. Where two fragments meet, a constant is per site, and is to be multiplied by both coverages. The adsorbate's atoms vibrate harmonically on a rigid slab, with imaginary modes and those under 50 cm⁻¹ raised to that, which understates the entropy of what is loosely bound.", "°C": [200, 300, 400], "forward": {"rev-vdW-DF2_zero_point_change_to_the_top_eV": -0.16, "rev-vdW-DF2_prefactor_over_the_top_at_300_°C_per_s": "8.1e+12", "log10_rate_constant_per_s": {"rev-vdW-DF2": [7.2, 8.2, 9.0], "r²SCAN+rVV10": [6.6, 7.8, 8.6], "optB88-vdW": [6.5, 7.7, 8.5], "RPBE": [6.4, 7.6, 8.4], "range": [0.8, 0.6, 0.6], "range_without_RPBE": [0.7, 0.5, 0.5]}}, "backward": {"rev-vdW-DF2_zero_point_change_to_the_top_eV": 0.0, "rev-vdW-DF2_prefactor_over_the_top_at_300_°C_per_s": "3.4e+13", "log10_rate_constant_per_s": {"rev-vdW-DF2": [1.0, 3.3, 4.9], "r²SCAN+rVV10": [-0.6, 1.9, 3.7], "optB88-vdW": [1.5, 3.7, 5.2], "RPBE": [3.7, 5.5, 6.7], "range": [4.3, 3.6, 3.0], "range_without_RPBE": [2.1, 1.8, 1.5]}}, "from_the_gas": {"about": "Of an ideal gas that is trapped at every collision, and then either leaves or takes this step, on 15 sites a nm².", "collisions_per_site_and_s_at_10_Pa": [12000.0, 11000.0, 10000.0], "log10_chance_per_collision": {"rev-vdW-DF2": [0.0, 0.0, 0.0], "r²SCAN+rVV10": [0.0, 0.0, 0.0], "optB88-vdW": [0.0, 0.0, 0.0], "RPBE": [-2.0, -2.4, -2.6], "range": [2.0, 2.4, 2.6], "range_without_RPBE": [0.0, 0.0, 0.0]}}}, "in_rev-vdW-DF2": {"apart": {"CH3CHCH2*": "C to 2 Mo (×2); H to 1 Mo", "CH3CHCH*": "C to 3 Mo (×2); H to 1 Mo (×3); C to 1 Mo", "H*": "H to 2 Mo"}, "along_the_path": {"before": {"eV_against_the_top_on_the_structures_mesh": -0.47, "parting_C1–H3_Å": 1.15, "bonded": "C to 3 Mo; H to 1 Mo (×2); C to 2 Mo"}, "top": {"eV_against_the_top_on_the_structures_mesh": 0.0, "parting_C1–H3_Å": 1.63, "bonded": "C to 3 Mo; H to 1 Mo (×2); C to 2 Mo"}, "after": {"eV_against_the_top_on_the_structures_mesh": -0.86, "parting_C1–H3_Å": 3.15, "bonded": "C to 3 Mo; H to 3 Mo; C to 2 Mo; H to 1 Mo"}}, "at_the_top": {"bonds_to_the_slab_Å": {"C1–Mo(s)": [2.24, 2.31, 2.34], "H3–Mo(s)": [1.79], "C4–Mo(s)": [2.23, 2.45], "H5–Mo(s)": [2.03]}, "own_bonds_Å": {"C1–H2": 1.11, "C1–C4": 1.48, "C4–H5": 1.16, "C4–C6": 1.52, "C6–H7": 1.1, "C6–H8": 1.1, "C6–H9": 1.1}, "bader_charge_e": -1.0, "bader_charges_e": {"C1": -0.56, "H2": 0.03, "H3": -0.16, "C4": -0.29, "H5": -0.05, "C6": 0.03, "H7": 0.0, "H8": 0.0, "H9": -0.0}, "work_function_eV": {"clean": 4.45, "with_it": 4.12}, "d_band_centre_of_the_bonded_atoms_when_clean_eV": -0.18, "largest_move_of_a_slab_atom_Å": 0.12, "wavenumbers_cm-1": "919i 93 126 185 227 265 352 383 469 504 770 867 967 977 1014 1081 1122 1308 1345 1423 1434 1645 2322 2892 2907 2969 2998", "structure_Å": "C1 0.00 0.00 1.27; H2 -0.25 0.58 2.18; H3 -1.59 -0.26 0.99; C4 0.82 -1.21 1.50; H5 0.25 -2.17 1.20; C6 1.41 -1.46 2.88; H7 2.12 -2.31 2.85; H8 0.63 -1.70 3.62; H9 1.95 -0.57 3.24; Mo(s) -0.99 -0.41 -0.70; Mo(s) 0.03 1.98 0.02; Mo(s) 1.94 0.03 0.02; Mo(s) 1.05 -2.37 -0.65"}}, "notes": ["No barrier was sought between the gas and its adsorbed state."], "run_times": ["a search for a fragment's poses with the learned potential PET-MAD (75 atoms): 380 s on 16 vCPUs (AMD EPYC).", "a search for a step's saddles with the learned potential PET-MAD (75 atoms): 296 s on 16 vCPUs (AMD EPYC).", "rev-vdW-DF2 search for a saddle and its ends in our DFT code, with the learned potential PET-MAD choosing the steps, 2 runs (75 atoms): 372 to 773 s each on 16 vCPUs (AMD EPYC).", "rev-vdW-DF2 relaxation of a slab in our DFT code (66 atoms): 29 s on 16 vCPUs (AMD EPYC).", "rev-vdW-DF2 single point on a slab in our DFT code, with a search for lower electronic states, 3 runs (66 to 75 atoms): 16 to 1,169 s each on 16 vCPUs (AMD EPYC, Intel Xeon).", "r²SCAN+rVV10 single point on a slab in our DFT code, with a search for lower electronic states, 2 runs (66 to 75 atoms): 117 to 151 s each on 16 vCPUs (AMD EPYC).", "optB88-vdW single point on a slab in our DFT code, with a search for lower electronic states, 2 runs (66 to 75 atoms): 36 to 90 s each on 16 vCPUs (AMD EPYC).", "RPBE single point on a slab in our DFT code, with a search for lower electronic states, 2 runs (66 to 75 atoms): 34 to 40 s each on 16 vCPUs (AMD EPYC).", "searches for saddles and their ends with a learned potential, and not DFT (75 atoms): 16 s on one shared H100.", "rev-vdW-DF2 force constants of an adsorbate by finite differences in our DFT code, 2 runs (75 atoms): 438 to 663 s each on 16 vCPUs (AMD EPYC, Intel Xeon)."]}